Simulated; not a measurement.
{"series": "Capture at the levels of C_La in hexagonal La₂O₃", "what_changes": "the charge", "about": "These values are gathered from the members' own records, and the series may have further members that aren't given here. A pair of members is compared in the methods that have both. The methods disagree on it if two put it in opposite orders, each by more than any stated margin, and it's otherwise too close to tell if one is within that margin. Signs are counted likewise. A percentage is null where the mean size is within the margin. Agreement between methods doesn't show that they're right.", "quantities": [{"quantity": "the level above the valence band, in eV", "methods_and_checks": ["DFT, in supercells of 120 to 224 sites, with the screened hybrid HSE06, r²SCAN with 1/ε∞ of exact exchange (DD-r²SCAN), the middle-range hybrid HISS and plain r²SCAN. Each has its own band edges and its own curves, along the line between the two charges' minima. A small v is a vacancy. HSE06's levels passed their lab check, missing 55 measured ones, mostly in Si, Ge and GaN, by 0.13 eV on average (10% of the gap), while HISS's and r²SCAN's failed it. HSE06's differences within a host missed by 0.14 eV, nearly their own mean size, its only three in oxides were about 0.4 eV too shallow, and no gate oxide or silicon nitride was checked."], "members": [{"member": "(+4/+3)", "note": "Its own record has further notes. In C_La(+4), C has left its site. In C_La(+3), C has left its site. It's outside the gap in r²SCAN. The search for starts, in HSE06 or r²SCAN, met a state well under its own lowest C_La(+4), at this charge or another, in which the host had rearranged further or another defect had formed. That state wasn't taken as a start. The search for starts, in HSE06 or r²SCAN, met a state well under its own lowest C_La(+3), at this charge or another, in which the host had rearranged further or another defect had formed. That state wasn't taken as a start.", "HSE06": 0.37, "DD-r²SCAN": 0.87, "HISS": 0.89, "r²SCAN": -0.2}, {"member": "(+3/+2)", "note": "Its own record has further notes. The search for starts, in HSE06 or r²SCAN, met a state well under its own lowest C_La(+3), at this charge or another, in which the host had rearranged further or another defect had formed. That state wasn't taken as a start. The search for starts, in HSE06 or r²SCAN, met a state well under its own lowest C_La(+2), at this charge or another, in which the host had rearranged further or another defect had formed. That state wasn't taken as a start.", "HSE06": 0.47, "DD-r²SCAN": 1.01, "HISS": 1.04}, {"member": "(+2/+1)", "note": "Its own record has further notes. The search for starts, in HSE06 or r²SCAN, met a state well under its own lowest C_La(+2), at this charge or another, in which the host had rearranged further or another defect had formed. That state wasn't taken as a start.", "HSE06": 0.64, "DD-r²SCAN": 1.09, "HISS": 1.07, "r²SCAN": 0.02}, {"member": "(+1/0)", "note": "0 is never the stable charge.", "HSE06": 4.73, "DD-r²SCAN": 5.2, "HISS": 5.37, "r²SCAN": 3.94}, {"member": "(-1/-2)", "note": "-1 is never the stable charge. -2 is never the stable charge. Its own record has further notes. In C_La(-1), C has left its site. In C_La(-2), C has left its site."}, {"member": "(-3/-4)", "note": "Its own record has further notes. The search for starts, in HSE06 or r²SCAN, met a state well under its own lowest C_La(-4), at this charge or another, in which the host had rearranged further or another defect had formed. That state wasn't taken as a start.", "HSE06": 4.27, "DD-r²SCAN": 4.85, "HISS": 4.97}, {"member": "(-4/-5)", "note": "Its own record has further notes. The search for starts, in HSE06 or r²SCAN, met a state well under its own lowest C_La(-4), at this charge or another, in which the host had rearranged further or another defect had formed. That state wasn't taken as a start. The search for starts, in HSE06 or r²SCAN, met a state well under its own lowest C_La(-5), at this charge or another, in which the host had rearranged further or another defect had formed. That state wasn't taken as a start.", "HSE06": 4.36, "DD-r²SCAN": 4.92, "HISS": 5.06, "r²SCAN": 3.63}]}, {"quantity": "the mean of the two charges' relaxation energies, in eV", "methods_and_checks": ["DFT, in supercells of 120 to 224 sites, with the screened hybrid HSE06, r²SCAN with 1/ε∞ of exact exchange (DD-r²SCAN), the middle-range hybrid HISS and plain r²SCAN. Each has its own band edges and its own curves, along the line between the two charges' minima. A small v is a vacancy. These missed their lab check: 20 in HSE06, mostly in GaN, were too large by 0.17 eV on average (53% of their mean), as an offset and not a factor, though changes within a host were good to 28%."], "members": [{"member": "(+4/+3)", "note": "Its own record has further notes. In C_La(+4), C has left its site. In C_La(+3), C has left its site. HSE06's, DD-r²SCAN's and r²SCAN's rest on an extended curve.", "HSE06": 1.06, "DD-r²SCAN": 1.14, "HISS": 1.2, "r²SCAN": 0.52}, {"member": "(+3/+2)", "note": "Its own record has further notes. HSE06's rests on an extended curve.", "DD-r²SCAN": 1.18, "HISS": 1.25}, {"member": "(+2/+1)", "note": "Its own record has further notes. HSE06's, DD-r²SCAN's and r²SCAN's rest on an extended curve.", "HSE06": 1.3, "HISS": 1.34}, {"member": "(+1/0)", "note": "0 is never the stable charge. HSE06's, DD-r²SCAN's, HISS's and r²SCAN's rest on an extended curve.", "HSE06": 1.07, "DD-r²SCAN": 1.09, "HISS": 1.14, "r²SCAN": 0.93}, {"member": "(-1/-2)", "note": "-1 is never the stable charge. -2 is never the stable charge. Its own record has further notes. In C_La(-1), C has left its site. In C_La(-2), C has left its site. HSE06's, HISS's and r²SCAN's rest on an extended curve."}, {"member": "(-3/-4)", "note": "Its own record has further notes.", "HSE06": 1.03, "DD-r²SCAN": 1.06, "HISS": 1.09, "r²SCAN": 0.94}, {"member": "(-4/-5)", "note": "Its own record has further notes. ", "HSE06": 1.01, "DD-r²SCAN": 1.03, "r²SCAN": 0.91}]}, {"quantity": "the classical barrier to capturing an electron, in eV, where the level is in the gap and the curves give one under 2.5", "methods_and_checks": ["DFT, in supercells of 120 to 224 sites, with the screened hybrid HSE06, r²SCAN with 1/ε∞ of exact exchange (DD-r²SCAN), the middle-range hybrid HISS and plain r²SCAN. Each has its own band edges and its own curves, along the line between the two charges' minima. A small v is a vacancy. These missed their lab check: half of 16 in HSE06 were 0.12 to 2.3 eV where the measured activation energy is under 0.09, so a high one doesn't show that the real capture is slow."], "members": [{"member": "(+4/+3)", "note": "Its own record has further notes. In C_La(+4), C has left its site. In C_La(+3), C has left its site. HSE06's is over 2.5."}, {"member": "(+3/+2)", "note": "Its own record has further notes. HSE06's and HISS's rest on an extended curve."}, {"member": "(+2/+1)", "note": "Its own record has further notes."}, {"member": "(+1/0)", "note": "0 is never the stable charge. HSE06's, DD-r²SCAN's, HISS's and r²SCAN's rest on an extended curve.", "HSE06": 0.07, "DD-r²SCAN": 0.01, "HISS": 0.08}, {"member": "(-1/-2)", "note": "-1 is never the stable charge. -2 is never the stable charge. Its own record has further notes. In C_La(-1), C has left its site. In C_La(-2), C has left its site. HSE06's, HISS's and r²SCAN's rest on an extended curve.", "DD-r²SCAN": 0.0}, {"member": "(-3/-4)", "note": "Its own record has further notes. DD-r²SCAN's rests on an extended curve.", "HSE06": 0.0, "DD-r²SCAN": 0.01, "HISS": 0.01, "r²SCAN": 0.02}, {"member": "(-4/-5)", "note": "Its own record has further notes. ", "HSE06": 0.0, "DD-r²SCAN": 0.0, "HISS": 0.02}]}, {"quantity": "the classical barrier to capturing a hole, in eV, where the level is in the gap and the curves give one under 2.5", "methods_and_checks": ["DFT, in supercells of 120 to 224 sites, with the screened hybrid HSE06, r²SCAN with 1/ε∞ of exact exchange (DD-r²SCAN), the middle-range hybrid HISS and plain r²SCAN. Each has its own band edges and its own curves, along the line between the two charges' minima. A small v is a vacancy. These missed their lab check: half of 16 in HSE06 were 0.12 to 2.3 eV where the measured activation energy is under 0.09, so a high one doesn't show that the real capture is slow."], "members": [{"member": "(+4/+3)", "note": "Its own record has further notes. In C_La(+4), C has left its site. In C_La(+3), C has left its site. DD-r²SCAN's rests on an extended curve.", "DD-r²SCAN": 0.01, "HISS": 0.02}, {"member": "(+3/+2)", "note": "Its own record has further notes.", "HSE06": 0.09, "DD-r²SCAN": 0.0, "HISS": 0.01}, {"member": "(+2/+1)", "note": "Its own record has further notes. HSE06's, DD-r²SCAN's and r²SCAN's rest on an extended curve.", "HSE06": 0.06, "DD-r²SCAN": 0.0, "HISS": 0.01}, {"member": "(+1/0)", "note": "0 is never the stable charge. HSE06's is over 2.5."}, {"member": "(-1/-2)", "note": "-1 is never the stable charge. -2 is never the stable charge. Its own record has further notes. In C_La(-1), C has left its site. In C_La(-2), C has left its site."}, {"member": "(-3/-4)", "note": "Its own record has further notes. HSE06's is over 2.5."}, {"member": "(-4/-5)", "note": "Its own record has further notes. HSE06's is over 2.5."}]}]}